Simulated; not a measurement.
{"formula": "Ba4In6O13", "space_group": "Iba2", "property": "vacancy", "of": {"defect": "In vacancy", "charge": 0}, "method": {"name": "r²SCAN supercell, relaxed in a fixed cell", "program": "dft", "known_error": "In 25 pure metals the vacancy's energy was 0.3 eV from the measured one on average and up to 1.1 eV off, and five vacancies other than O's in compounds with a gap were 0.2 to 1.1 eV too low; no alloy or metallic compound was checked, and of magnetic compounds only two oxides, whose O vacancies were 0.3 and 0.9 eV too high."}, "notes": ["Only the neutral defect was calculated, though in a crystal with a gap a charged one may cost less.", "An element's sites are numbered in the order in which the structure lists them.", "The remaining notes are on the crystal's structure and ground state.", "The gap of an oxide of Zn, Cd, In or tetravalent Sn in r²SCAN is often half the real one."], "structure": {"cell": {"a": 11.88, "b": 21.009, "c": 5.822}, "sites": [["Ba", "8c", 0.1234, 0.3362, 0], ["Ba", "8c", 0.1313, 0.1559, 0.007], ["In", "8c", 0.1061, 0.4523, 0.5023], ["In", "8c", 0.124, 0.2471, 0.5014], ["In", "8c", 0.1284, 0.0368, 0.5635], ["O", "4a", 0, 0, 0.2895], ["O", "8c", 0.0035, 0.2404, 0.7581], ["O", "8c", 0.0774, 0.4545, 0.8696], ["O", "8c", 0.117, 0.3547, 0.4813], ["O", "8c", 0.1322, 0.1319, 0.4981], ["O", "8c", 0.2195, 0.0351, 0.8968], ["O", "8c", 0.2492, 0.2472, 0.2497]], "relaxed_in": "r²SCAN", "starting_structure": "a calculated one from the Materials Project"}, "values": {"formation_energy_with_its_atom_put_in_its_element_eV": null, "element_as": null, "change_of_net_moment_muB": null}, "ground_state": {"method": "r²SCAN", "program": "dft", "energy_above_hull_meV_per_atom": 32, "magnetic_order": "none"}, "notes_on_the_results": {"notes": ["Its energy isn't settled. The electrons or holes that it frees crowd the bands of so small a supercell, which can make its energy far too high. In a supercell of 92 atoms that repeats every 11.6 Å, the calculation gave 4.88 eV for the vacancy on In3, against tetragonal In (space group I4/mmm). That is after 2.56 eV was taken off, by an estimate, for electrons or holes that crowd the bands. A lone vacancy's energy in this crystal may be very different, so nothing here counts as a value. A learned potential (PET-OMat) gave DFT its first guess. Eight further starting structures for DFT, on two of the sites, had a new bond between two of the vacancy's anions. Those gave no clearly lower form."]}, "run_times": {"this_property": ["The learned potential PET-OMat, relaxations of a supercell with a vacancy (91 atoms, 3 defect positions): 2.6 min on 16 vCPUs (Intel Xeon).", "r²SCAN relaxation in a fixed cell, 32 runs (9 k-points): from 69 s (92 atoms, 5 steps) to 8.0 min (91 atoms, spin-polarised, 13 steps) on 16 vCPUs (AMD EPYC), summing to 1.9 h.", "r²SCAN single point, 37 runs: from 29 s (46 atoms, 64 k-points) to 6.5 min (91 atoms, 32 k-points, spin-polarised) on 16 vCPUs (AMD EPYC), summing to 73 min.", "r²SCAN single point (46 atoms, 18 k-points): 55 s on 4 vCPUs (AMD EPYC).", "Together these used 50 vCPU-hours.", "Its runs, timed or not, include those on the perfect crystal, but not any shared ones behind its element's energy."]}}